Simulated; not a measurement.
{"formula": "Cs2PuBr4Cl2", "space_group": "C2/m", "property": "relaxed structure and formation energy", "method": {"name": "r²SCAN+rVV10", "program": "dft", "known_error": "On compounds of Pa to Cm in our tests, with or without rVV10, it missed over 50 measured formation enthalpies by 0.07 to 0.08 eV per atom and 147 volumes by 2.2% on average."}, "notes": ["A learned potential took the relaxation's first steps, and DFT finished it. No distortion of lower symmetry was looked for, except any that an order of spins or orbitals brings, so the crystal may be unstable against one.", "The values with spin–orbit coupling rest on a further run, with no atom moved and the spins started along c. All the others leave it out. With Pa to Cm we haven't tested the coupling's effect on the formation energy against measurement, and it can differ much between functionals and between programs.", "The hull is built from a list of measured and predicted phases of these elements, in the same method. Most of those were relaxed by a learned potential and then loosely by DFT, which in a few left the potential's cell as it was.", "In our tests the cohesive energies of Th to Cm missed by up to 1 eV per atom.", "The density takes Pu's mass number as 244.", "The formation energy is relative to bcc Cs, distorted δ-Pu (not its usual form, antiferromagnetic in r²SCAN+rVV10, unlike the real metal), solid Br₂ and Cl₂ molecules.", "Our list of phases has no other structure of this formula, so none was compared.", "A partly filled 5f shell has several states in r²SCAN, and a calculation can end in one that is up to 0.1 eV per atom above the lowest, with another gap and another ranking of the magnetic orders.", "The moments on plutonium are the spins alone, without the orbital moment, which opposes the spin and is usually as large or larger. The real moments on plutonium, and their order, may be quite different, or they may vanish.", "Plutonium has no stable isotope, so this crystal is radioactive.", "Its gap is called direct or indirect in the zone of the magnetic cell, which is twice as large as the crystal's primitive cell and folds its bands. r²SCAN puts the filled 5f levels of plutonium too high and the empty ones too low, so the real gap may be much wider than r²SCAN's, as it was by 1.5 to 2 eV in our tests of three dioxides.", "r²SCAN+rVV10 can choose the wrong magnetic order, or give one to a crystal that really has none."], "caution": "Some of these results are doubtful; see the notes after them.", "values": {"formation_energy_eV_per_atom": -2.049, "energy_above_hull_meV_per_atom": 6, "cohesive_energy_eV_per_atom": 3.58, "band_gap_eV": 1.09, "gap_is_direct": false, "least_direct_gap_eV": 1.14, "density_g_per_cm3": 4.79, "volume_Å3_per_atom": 34.71, "magnetic_order": "antiferromagnetic", "kind_of_order_is_decided_in_this_method": false, "net_moment_μB_per_formula_unit": 0.0, "formation_energy_with_spin_orbit_eV_per_atom": -2.059, "band_gap_with_spin_orbit_eV": 1.23, "dimensions_of_bonding": 3, "is_polar": false, "nearest_neighbours_Å": {"Pu–Cl": 2.59, "Pu–Br": 2.75, "Cs–Br": 3.74}, "neighbours": {"Cs": "8 Br (2 at 3.74, 4 at 3.77 and 2 at 3.90 Å) and 4 Cl (1 at 3.76, 1 at 3.81 and 2 at 3.83 Å) [CsBr₈Cl₄ anticuboctahedron]", "Pu": "2 Cl at 2.59 Å and 4 Br at 2.75 Å [PuCl₂Br₄ octahedron, angles 87 to 93°]", "Br": "1 Pu at 2.75 Å and 4 Cs (1 at 3.74, 2 at 3.77 and 1 at 3.90 Å)", "Cl": "1 Pu at 2.59 Å and 4 Cs (1 at 3.76, 1 at 3.81 and 2 at 3.83 Å)"}, "lowest_mixture_of_other_formulas": [{"formula": "Cs2PuBr6", "space_group": "Fm-3m", "share_of_atoms": 0.667, "formation_energy_eV_per_atom": -1.905, "structure_is_by_analogy": true}, {"formula": "Cs2PuCl6", "space_group": "P-3m1", "share_of_atoms": 0.333, "formation_energy_eV_per_atom": -2.354, "structure_is_from": "the Materials Project"}], "energy_above_that_mixture_meV_per_atom": 6}, "structure": {"cell": {"a": 13.209, "b": 7.654, "c": 6.183, "beta": 91.64}, "sites": [["Cs", "4i", 0.3301, 0, 0.7409], ["Pu", "2a", 0, 0, 0], ["Br", "8j", 0.0888, 0.2549, 0.7548], ["Cl", "4i", 0.1653, 0, 0.2357]], "relaxed_in": "r²SCAN+rVV10", "before_relaxation": {"source": "a calculated one from the Alexandria database", "space_group": "C2/m", "cell": {"a": 13.452, "b": 7.925, "c": 6.558, "beta": 92.35}, "sites": [["Cs", "4i", 0.3317, 0, 0.7396], ["Pu", "2a", 0, 0, 0], ["Br", "8j", 0.0868, 0.251, 0.7717], ["Cl", "4i", 0.1584, 0, 0.2379]]}}, "notes_on_the_results": {"notes": ["The magnetic order is undecided, since the lowest states are too close to rank with confidence.", "The gap depends on the order: in r²SCAN+rVV10 and on the same k-points, another state, with a net moment of 4.0 μB per formula unit, has a gap that is 0.07 eV narrower."]}, "run_times": {"relaxation_and_ground_state": ["The learned potential PET-OMat, first guess at the structure, which DFT may not use (9 atoms): 8 s on 4 vCPUs (Intel Xeon).", "r²SCAN+rVV10 single point, 7 runs (spin-polarised): from 17 s (9 atoms, 24 k-points, light settings) to 87 s (18 atoms, 12 k-points, light settings) on 4 vCPUs, summing to 5.2 min.", "r²SCAN+rVV10 single point, 7 runs (spin-polarised): from 24 s (18 atoms, 16 k-points, light settings) to 82 s (18 atoms, 108 k-points) on 16 vCPUs, summing to 5.4 min.", "r²SCAN+rVV10 relaxation (9 atoms, 30 k-points, spin-polarised, 11 steps): 4.8 min on 16 vCPUs (Intel Xeon).", "r²SCAN+rVV10 single point with band energies, 3 runs (18 atoms, spin-polarised): from 60 s (12 k-points, bands at 11 k-points) to 3.8 min (108 k-points, bands at 58 k-points) on 16 vCPUs (Intel Xeon), summing to 7.5 min.", "r²SCAN+rVV10+SOC single point with band energies, 2 runs (18 atoms, 12 k-points): 7.2 min (bands at 11 k-points) and 28 min (with a search for the band edges over many further k-points) on 16 vCPUs.", "Together these used 14 vCPU-hours."]}}